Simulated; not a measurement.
{"step": "Co(tmeda)Cl2* → CoCl2* + tmeda*", "covered_by": "CH3*, 8 in the cell, or 5.1 a nm²", "abbreviations": {"tmeda": "tetramethylethylenediamine, C6H16N2"}, "face": "CoSi(100)", "about": "Part of a network of reactions for the thermal atomic layer deposition of CoSi on itself. The slab was cut from the crystal at rev-vdW-DF2's lattice (a = 4.419 Å), and is 7.5 Å thick, with its lowest 50% of atoms held and Co and Si outermost. In rev-vdW-DF2 it had the lowest surface energy, by only 1 to 3%, of 29 endings of 6 low-index faces that aren't polar, each in its smallest cell, at chemical potentials midway between those of the film's equilibria with its two neighbouring solids. In rev-vdW-DF2's tests of this slab with Cl, CO and an adatom, a finer k-mesh than the energies' moved an energy of adsorption by up to 0.008 eV (0.5%), a wider cell (where the site was the same) by 0.005 eV (0.3%), and more held layers by 0.01 eV (0.7%), where the percentages are of those energies' mean size. The clean slab has no moment in rev-vdW-DF2, but r²SCAN+rVV10 has a magnetic state that is 20 meV an atom lower, which isn't used.", "method": "Plane-wave PAW DFT in our DFT code. rev-vdW-DF2 made the structures and vibrations, from starts that learned potentials proposed, and r²SCAN+rVV10, optB88-vdW and RPBE are single points on those structures. optB88-vdW is close kin to rev-vdW-DF2, so their agreement shows little. RPBE has no dispersion, so it binds large fragments too weakly, to the slab and to each other. A star marks what is adsorbed. Energies are electronic, with no zero-point energy unless they say so. PET-MAD ran with D3 dispersion. The slab is Co64Si64, with its lowest 64 atoms held, in a cell of 1.56 nm² by 27.5 Å, with a dipole correction. Its k-mesh is 2×2 shifted for structures and 2×2 shifted for energies, which are extrapolated from a Gaussian smearing of 0.2 eV. Each energy had a search for lower electronic states. rev-vdW-DF2's also tested for a magnet, and the other methods have spin only where it found one. In a bond or a structure the slab's atoms are marked (s) and the layer's (l), and z is from the slab's highest atom under the layer alone. Atoms count as bonded within 1.22 times the sum of their covalent radii plus 0.1 Å, and hollows of different stacking aren't told apart. Wavenumbers are with the slab held still, so by the reduced mass the stretch of a bond to one of its atoms is too low, by up to about half where that atom is much the lighter. The layer is held still too, so the stretch of a heavy atom's bond to one of its light atoms can be several times too low. The layer's copies are spectators, and whatever the equation names is added to them. Every structure has that same count, which stay whole on the slab but are arranged anew, and its energy is taken against the layer alone, as its own search arranged it, which needn't be the lowest way. What is added can squeeze the spectators into the rest of a small cell, which can cost more than on a wide face at this coverage. Only a metal atom that is added, bare or in a complex, may bond to spectators, and not if one of its ligands is their like. Any other bond to one counts as another species, and so as another step. Whether such a layer would form, or last at a process's temperature, isn't tested here. Each reactant and product is at its lowest found, in a cell of its own with the whole layer. But Co(tmeda)Cl2* was sought by landing the free molecule, so a lower form may lie behind a barrier. A path may pass through such a form, and the values still count from the given one.", "the_layer_alone_in_rev-vdW-DF2": {"copies_by_their_bonds": {"C to 1 Co and 1 Si; H to 1 Co": 8}}, "search": "The learned potential PET-MAD began 64 scans, tried tops in 240 further arrangements of the spectators, and refined the lowest. DFT tried 4 of its lowest paths, and a lower one may exist. Moves between sites, of the spectators too, are taken to be faster than the step.", "known_errors": ["Against 15 barriers of small molecules on Ru, Rh, Ir and NiAl, derived from measurements (three are those of functionals that match molecular beams, one of them RPBE), the mean absolute error was 0.41 eV (46% of the mean size) in rev-vdW-DF2, 0.50 (55%) in r²SCAN+rVV10, 0.35 (39%) in optB88-vdW and 0.16 (18%) in RPBE. On average rev-vdW-DF2 put the 7 from the gas 0.56 eV (77%) too low, the 5 splittings on the surface 0.29 eV (31%) too low and the 3 recombinations 0.28 eV (22%) too high. In rev-vdW-DF2, 29 differences between them of over 0.2 eV (0.87 on average) were 58% off, and 86% had the right sign. So rev-vdW-DF2 missed our pass mark (0.2 eV and 25%, with differences under 50% off and 85% right in sign). RPBE met it. Trends between faces are barely tested. No measured case had a halogen, a precursor or a large ligand, or was on Mo or a silicide.", "In all 26 whole reactions that were checked against tabulated enthalpies (of metal halides, carbonyls and RuO₄), all four methods put the way from the gaseous precursor to the film too far uphill, by a mean 1.6 to 1.9 eV a molecule (47% to 57% of the mean size). Their spread doesn't show this error, and how it's shared among the steps is unknown.", "That check is of clean faces. Among spectators only two values were checked, water's binding among O on Ru and CO's barrier to burning among O on Rh (with 0.44 of a layer, against the measured 0.5), and the mean absolute error was 0.18 eV (20% of the mean size) in rev-vdW-DF2, 0.33 (37%) in r²SCAN+rVV10, 0.18 (21%) in optB88-vdW and 0.27 (30%) in RPBE. These are too few for a pass.", "A lower arrangement may exist. A fragment that is no step's reactant has seldom had such a start.", "Of 161 random states and tops on covered faces, a search twice as long from another seed found one lower by over 0.1 eV for 29 (18%), by 1.12 eV at most, and only a higher one for 25. It found one for 1 of the 2 that had none.", "In 14 random cases with no spin in the narrower cells, VASP's r²SCAN+rVV10 gave the saddles' heights over their two ends within 0.008 eV of this program's on average (1.0% of their mean size), and 0.04 eV at worst."], "outcome": "In DFT a rough band between a minimum of the reactants and one of the products showed no saddle above both, so the top is the highest minimum on it.", "top_above_the_reactants_eV": {"covered": {"rev-vdW-DF2": 0.34, "optB88-vdW": 0.37, "RPBE": -0.12}}, "top_above_the_free_molecule_eV": {"covered": {"rev-vdW-DF2": -1.6, "optB88-vdW": -1.8, "RPBE": 0.34, "range": "2.14 eV, 172% of their mean size (0.20 eV without RPBE)", "signs": "differ, but only by RPBE's"}}, "entrance": "PET-MAD pressed the molecule through the layer onto the slab and lifted it off in several ways, and DFT relaxed only the highest point of the lowest one or two, with the height of its centre held and springs that keep its bonds from stretching far, which can raise it. A point whose layer then moved by over 0.8 Å is passed over, so the easiest way in may be lower. It lay 4.1 Å from the slab, and at 0.08 eV against the free molecule in rev-vdW-DF2. So no clear barrier over the gas was seen, but the potential may hide one further in. The layer moved by up to 0.3 Å in that relaxation, so a point further in may lie higher.", "rates": {"about": "By transition-state theory, at kT/h over the highest in free energy of the top and the two sides, with no tunnelling, diffusion or count of equivalent paths. Where two fragments meet, a constant is per site, and is to be multiplied by both coverages. The adsorbate's atoms vibrate harmonically on a rigid slab, with imaginary modes and those under 50 cm⁻¹ raised to that, which understates the entropy of what is loosely bound. They leave out the layer's own vibrations and the entropy of its arrangements. The products apart have no energy here, so no rise to them is counted.", "°C": [200, 300, 400], "forward": {"rev-vdW-DF2_zero_point_change_to_the_top_eV": -0.05, "rev-vdW-DF2_prefactor_over_the_top_at_300_°C_per_s": "1.8e+14", "log10_rate_constant_per_s": {"rev-vdW-DF2": [11.1, 11.7, 12.2], "r²SCAN+rVV10": [10.2, 11.0, 11.6], "optB88-vdW": [10.7, 11.5, 12.0], "RPBE": [13.0, 13.1, 13.1], "range": [2.8, 2.1, 1.5], "range_without_RPBE": [0.9, 0.7, 0.6]}}, "from_the_gas": {"about": "Of an ideal gas that is trapped at every collision, and then either leaves or takes this step, on 15 sites a nm². It assumes a free way to where the path begins, which may be a ready hole in the layer, so the real chance may be orders of magnitude lower.", "collisions_per_site_and_s_at_10_Pa": [5100.0, 4700.0, 4300.0], "log10_chance_per_collision_if_the_way_in_is_free": {"rev-vdW-DF2": [0.0, 0.0, 0.0], "optB88-vdW": [0.0, 0.0, 0.0], "RPBE": [-12.2, -11.1, -10.3], "range": [12.2, 11.1, 10.3], "range_without_RPBE": [0.0, 0.0, 0.0]}}}, "in_rev-vdW-DF2": {"apart": {"Co(tmeda)Cl2*": "Co to 1 Co and 1 Si; Cl to 1 Co (×2)"}, "along_the_path": {"before": {"eV_against_the_top_on_the_structures_mesh": -0.25, "parting_Co1–N6_Å": 2.2, "bonded": "Co to 2 Co and 1 Si; Cl to 1 Co (×2)"}, "top": {"eV_against_the_top_on_the_structures_mesh": 0.0, "parting_Co1–N6_Å": 3.49, "bonded": "Co to 3 Co and 1 Si; Cl to 1 Co (×2)"}, "after": {"eV_against_the_top_on_the_structures_mesh": 0.0, "parting_Co1–N6_Å": 3.49, "bonded": "Co to 3 Co and 1 Si; Cl to 1 Co (×2)"}}, "at_the_top": {"bonds_to_the_slab_Å": {"Co1–Si(s)": [2.12], "Co1–Co(s)": [2.45, 2.52, 2.61], "Cl26–Co(s)": [2.23], "Cl27–Co(s)": [2.26]}, "own_bonds_Å": {"C2–N6": 1.45, "N6–C7": 1.45, "N6–C11": 1.46, "C11–C14": 1.53, "C14–N17": 1.45, "N17–C18": 1.45, "N17–C22": 1.45, "Co1–Cl26": 2.17, "Co1–Cl27": 2.14}, "bader_charge_e": -0.77, "bader_charges_e": {"Co1": 0.16, "C2": 0.34, "N6": -0.95, "C7": 0.33, "C11": 0.35, "C14": 0.35, "N17": -0.95, "C18": 0.35, "C22": 0.34, "Cl26": -0.5, "Cl27": -0.47}, "work_function_eV": {"the_layer_alone": 3.96, "with_it": 4.21}, "moment_of_the_cell_μB": 0.53, "wavenumbers_cm-1": "35 41 46 59 65 79 94 99 113 124 129 142 155 206 219 222 229 251 270 292 311 314 318 341 369 377 386 433 436 599 774 781 919 942 1025 1034 1037 1040 1071 1078 1088 1124 1127 1162 1223 1242 1257 1276 1286 1348 1368 1386 1388 1410 1417 1423 1425 1428 1433 1438 1440 1448 1452 1456 1459 2762 2776 2781 2793 2800 2807 2945 2957 2959 2962 2967 2973 3003 3010 3022 3027", "to_the_nearest_spectators_Å": ["H8–H(l) 2.39", "Cl26–H(l) 2.56", "Cl27–H(l) 2.57"], "structure_Å": "Co1 0.00 0.00 1.30; C2 -2.93 -0.96 3.80; H3 -3.12 0.07 4.14; H4 -3.09 -0.99 2.71; H5 -3.69 -1.62 4.29; N6 -1.57 -1.35 4.11; C7 -1.27 -2.68 3.64; H8 -1.47 -2.74 2.55; H9 -1.89 -3.46 4.15; H10 -0.21 -2.92 3.79; C11 -1.29 -1.17 5.53; H12 -1.91 -1.87 6.15; H13 -1.61 -0.16 5.81; C14 0.17 -1.38 5.94; H15 0.23 -1.14 7.03; H16 0.44 -2.45 5.84; N17 1.13 -0.62 5.16; C18 2.49 -0.95 5.52; H19 2.66 -2.04 5.41; H20 2.75 -0.68 6.57; H21 3.19 -0.43 4.85; C22 0.90 0.81 5.19; H23 1.66 1.31 4.58; H24 -0.08 1.05 4.76; H25 0.95 1.24 6.22; Cl26 -1.32 1.51 2.13; Cl27 1.56 -1.22 2.11; Co(s) 0.72 0.65 -0.95; Si(s) -0.98 -1.09 -0.22; Co(s) -1.76 1.20 -0.04; Co(s) 1.28 -1.83 -0.05; H(l) -3.74 -3.47 2.38; H(l) 1.04 2.49 2.21; H(l) 4.11 -1.11 2.36"}}, "notes": ["On the clean face's lowest proposed path DFT found no saddle, as it only rises towards the products, so there is no top to compare.", "Where a top lies below the reactants or the products, the barrier is only the rise to the higher of those.", "In RPBE the reactant lies above the free molecule at this structure, so barriers and rates from that state mean little there."], "doubts": ["Some of these results are doubtful; see the notes after them."], "notes_on_the_results": {"doubts": ["Co(tmeda)Cl2* has a moment, but r²SCAN+rVV10 would make the whole slab a magnet. So that method ran without spin, and its energy includes rev-vdW-DF2's change with spin, of -0.16 eV.", "Co(tmeda)Cl2* on the clean face has a moment, but r²SCAN+rVV10 would make the whole slab a magnet. So that method ran without spin, and its energy includes rev-vdW-DF2's change with spin, of -0.00 eV.", "The top has a moment, but r²SCAN+rVV10 would make the whole slab a magnet. So that method ran without spin, and its energy includes rev-vdW-DF2's change with spin, of -0.01 eV."]}, "run_times": ["a search for a fragment's layers with the learned potential PET-MAD (224 atoms): 8,632 s on 16 vCPUs (AMD EPYC).", "anneals by molecular dynamics, and relaxations with a learned potential, and not DFT (160 atoms): 104 s on one shared H100.", "relaxations with a learned potential, and not DFT (160 atoms): 1 s on one shared H100.", "rev-vdW-DF2 relaxation of a slab in our DFT code, 4 runs (160 atoms): 235 to 593 s each on 16 vCPUs (Intel Xeon).", "rev-vdW-DF2 single point on a slab in our DFT code, with a search for lower electronic states, 5 runs (160 to 187 atoms): 142 to 5,183 s each on 16 vCPUs (Intel Xeon).", "a search for a fragment's poses with the learned potential PET-MAD (155 atoms): 836 s on 16 vCPUs (AMD EPYC).", "a search for a step's saddles with the learned potential PET-MAD, 2 runs (155 to 187 atoms): 4,291 to 7,840 s each on 16 vCPUs (AMD EPYC, Intel Xeon).", "a search for a fragment's poses among spectators with the learned potential PET-MAD (187 atoms): 2,868 s on 16 vCPUs (AMD EPYC).", "rev-vdW-DF2 search for a saddle and its ends in our DFT code, with the learned potential PET-MAD choosing the steps (187 atoms): 26,567 s on 16 vCPUs (Intel Xeon).", "r²SCAN+rVV10 single point on a slab in our DFT code, with a search for lower electronic states, 2 runs (160 to 187 atoms): 416 to 564 s each on 16 vCPUs (Intel Xeon).", "optB88-vdW single point on a slab in our DFT code, with a search for lower electronic states, 2 runs (160 to 187 atoms): 58 to 3,058 s each on 16 vCPUs (AMD EPYC, Intel Xeon).", "RPBE single point on a slab in our DFT code, with a search for lower electronic states, 2 runs (160 to 187 atoms): 51 to 1,383 s each on 16 vCPUs (AMD EPYC, Intel Xeon).", "rev-vdW-DF2 force constants of an adsorbate by finite differences in our DFT code, 5 runs (187 atoms): 2,709 to 5,927 s each on 16 vCPUs (Intel Xeon)."]}